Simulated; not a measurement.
{"formula": "AlP3N3Cl9", "space_group": "Pmn2_1", "property": "Bader charges", "method": {"name": "r²SCAN+rVV10, with Bader's analysis of the density", "program": "our DFT code", "known_error": "In our tests on over 100 crystals, our DFT code's and VASP's mean charges of an element differed by 0.01 e in the median, and by about 0.3 e at most, in perchlorates, where our DFT code's match a calculation with all the electrons."}, "notes": ["Sites are numbered by element in the order of the structure's list, and are given only where an element's atoms differ by 0.05 e or more.", "A Bader charge is not an oxidation state: in a salt it's usually smaller, and in an alloy it also counts how the atoms share the space.", "Our own script averages the atoms' charges, and gives any maximum of the density on a bond between two like atoms of a non-metal or metalloid to those atoms.", "The remaining notes are on the crystal's structure and ground state.", "In a crystal of molecules, the gap in r²SCAN+rVV10 was typically 35 to 45% narrower than by G₀W₀ in our tests."], "structure": {"cell": {"a": 11.934, "b": 11.636, "c": 10.748}, "sites": [["Al", "2a", 0, 0.0981, 0], ["Al", "2a", 0, 0.3448, 0.4678], ["P", "2a", 0, 0.5289, 0.03], ["P", "2a", 0, 0.8394, 0.6067], ["P", "4b", 0.1186, 0.4722, 0.2437], ["P", "4b", 0.119, 0.9827, 0.7678], ["N", "2a", 0, 0.0162, 0.8381], ["N", "2a", 0, 0.4321, 0.3111], ["N", "4b", 0.1118, 0.4985, 0.1014], ["N", "4b", 0.112, 0.8872, 0.6657], ["Cl", "2a", 0, 0.1698, 0.4134], ["Cl", "2a", 0, 0.4554, 0.8643], ["Cl", "2a", 0, 0.6685, 0.6186], ["Cl", "2a", 0, 0.6979, 0.9898], ["Cl", "2a", 0, 0.867, 0.4241], ["Cl", "2a", 0, 0.9643, 0.1342], ["Cl", "4b", 0.1434, 0.393, 0.5717], ["Cl", "4b", 0.1454, 0.2022, 0.0065], ["Cl", "4b", 0.1776, 0.6077, 0.3371], ["Cl", "4b", 0.1837, 0.1261, 0.6974], ["Cl", "4b", 0.2266, 0.934, 0.8972], ["Cl", "4b", 0.2304, 0.3502, 0.2724]], "relaxed_in": "r²SCAN+rVV10", "starting_structure": "a measured one from the Crystallography Open Database"}, "values": {"mean_charges_e": {"Al": 2.47, "P": 3.35, "N": -2.15, "Cl": -0.67}, "charges_of_unlike_sites_e": {"P1": 3.38, "P2": 3.38, "P3": 3.33, "P4": 3.33, "N1": -2.2, "N2": -2.2, "N3": -2.12, "N4": -2.13, "Cl1": -0.82, "Cl2": -0.61, "Cl3": -0.61, "Cl4": -0.61, "Cl5": -0.6, "Cl6": -0.82, "Cl7": -0.82, "Cl8": -0.82, "Cl9": -0.59, "Cl10": -0.6, "Cl11": -0.6, "Cl12": -0.6}, "mean_basin_volumes_Å3": {"Al": 4.4, "P": 4.5, "N": 18.1, "Cl": 32.6}}, "ground_state": {"method": "r²SCAN+rVV10", "program": "our DFT code", "energy_above_hull_meV_per_atom": 16, "magnetic_order": "none"}, "notes_on_the_results": {"notes": ["The basins leave out 2% of the cell, where the density is under 0.001 electrons per bohr³."]}, "run_times": {"this_property": ["Our DFT code, r²SCAN+rVV10 single point with Bader charges (64 atoms, 36 k-points): 2.0 min on 16 vCPUs (Intel Xeon)."]}}